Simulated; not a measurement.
{"formula": "ScPSe2S2", "space_group": "P-1", "property": "infrared spectrum", "method": {"name": "r²SCAN+rVV10, from the harmonic vibrations at Γ and the Born charges, with the response to a field in r²SCAN", "program": "dft", "known_error": "In our tests of r²SCAN on 200 measured infrared and Raman lines of 41 crystals, half of the frequencies were within 1.6% and nine in ten within 7%, soft ones worst, but no intensity was compared with a measurement."}, "notes": ["By symmetry, the optical modes are 18Ag, seen in Raman spectra alone; and 15Au, seen in infrared spectra alone.", "Only a few kinds of bond are examined in naming a mode's motion, so it may also stretch others.", "The lines are at their harmonic, transverse frequencies. Stability away from Γ wasn't calculated. Intensities are areas, averaged over directions and for a mole of the formula as it's written. A relative one has the largest as 100, and is null where symmetry forbids the line. Only the main shares of the kinetic energy are given.", "The remaining notes are on the crystal's structure and ground state.", "The gap in r²SCAN+rVV10 is typically 20 to 30% too narrow, by our tests."], "caution": "Some of these results are doubtful; see the notes after them.", "values": {"infrared_active_lines": 15, "strongest_line_cm-1": 581, "its_intensity_km_per_mol": 344, "total_intensity_km_per_mol": 1997, "highest_polar_longitudinal_frequency_cm-1": 599, "lines": [{"frequency_cm-1": 77, "symmetry": "Ag", "relative_intensity": null, "raman_active": true, "kinetic_energy": "Se 79%", "motion": "shifts PSe₂S₂ groups"}, {"frequency_cm-1": 80, "symmetry": "Au", "relative_intensity": 4, "raman_active": false, "kinetic_energy": "Se 70%, S 25%", "motion": "turns PSe₂S₂ groups"}, {"frequency_cm-1": 81, "symmetry": "Ag", "relative_intensity": null, "raman_active": true, "kinetic_energy": "Se 60%, S 22%", "motion": "shifts PSe₂S₂ groups"}, {"frequency_cm-1": 98, "symmetry": "Au", "relative_intensity": 3, "raman_active": false, "kinetic_energy": "Se 68%, S 28%", "motion": "turns PSe₂S₂ groups"}, {"frequency_cm-1": 101, "symmetry": "Ag", "relative_intensity": null, "raman_active": true, "kinetic_energy": "Se 64%, S 22%", "motion": "turns PSe₂S₂ groups"}, {"frequency_cm-1": 106, "symmetry": "Ag", "relative_intensity": null, "raman_active": true, "kinetic_energy": "Se 78%", "motion": "shifts PSe₂S₂ groups"}, {"frequency_cm-1": 122, "symmetry": "Ag", "relative_intensity": null, "raman_active": true, "kinetic_energy": "Se 38%, Sc 34%, S 24%"}, {"frequency_cm-1": 130, "symmetry": "Ag", "relative_intensity": null, "raman_active": true, "kinetic_energy": "Se 42%, S 29%, P 17%"}, {"frequency_cm-1": 137, "symmetry": "Au", "relative_intensity": 9, "raman_active": false, "kinetic_energy": "S 51%, Se 33%", "motion": "bends PSe₂S₂ groups"}, {"frequency_cm-1": 147, "symmetry": "Ag", "relative_intensity": null, "raman_active": true, "kinetic_energy": "S 58%, Se 28%", "motion": "bends PSe₂S₂ groups"}, {"frequency_cm-1": 153, "symmetry": "Au", "relative_intensity": 2, "raman_active": false, "kinetic_energy": "Se 53%, S 37%", "motion": "turns PSe₂S₂ groups"}, {"frequency_cm-1": 155, "symmetry": "Au", "relative_intensity": 10, "raman_active": false, "kinetic_energy": "Se 35%, S 30%, Sc 21%", "motion": "bends PSe₂S₂ groups"}, {"frequency_cm-1": 162, "symmetry": "Ag", "relative_intensity": null, "raman_active": true, "kinetic_energy": "Se 46%, S 34%", "motion": "bends PSe₂S₂ groups"}, {"frequency_cm-1": 176, "symmetry": "Ag", "relative_intensity": null, "raman_active": true, "kinetic_energy": "Sc 60%, Se 20%"}, {"frequency_cm-1": 192, "symmetry": "Au", "relative_intensity": 2, "raman_active": false, "kinetic_energy": "Se 54%, S 21%, Sc 17%", "motion": "bends PSe₂S₂ groups"}, {"frequency_cm-1": 194, "symmetry": "Au", "relative_intensity": 4, "raman_active": false, "kinetic_energy": "Se 43%, S 31%, Sc 20%", "motion": "bends PSe₂S₂ groups"}, {"frequency_cm-1": 200, "symmetry": "Ag", "relative_intensity": null, "raman_active": true, "kinetic_energy": "Sc 44%, Se 30%, S 23%"}, {"frequency_cm-1": 206, "symmetry": "Au", "relative_intensity": 54, "raman_active": false, "kinetic_energy": "Sc 60%, Se 17%, S 17%"}, {"frequency_cm-1": 222, "symmetry": "Ag", "relative_intensity": null, "raman_active": true, "kinetic_energy": "Se 54%, Sc 35%"}, {"frequency_cm-1": 222, "symmetry": "Au", "relative_intensity": 68, "raman_active": false, "kinetic_energy": "Sc 48%, S 41%", "motion": "stretches Sc–S"}, {"frequency_cm-1": 233, "symmetry": "Ag", "relative_intensity": null, "raman_active": true, "kinetic_energy": "S 81%", "motion": "bends PSe₂S₂ groups"}, {"frequency_cm-1": 257, "symmetry": "Ag", "relative_intensity": null, "raman_active": true, "kinetic_energy": "S 72%, Sc 23%", "motion": "stretches Sc–S"}, {"frequency_cm-1": 274, "symmetry": "Au", "relative_intensity": 78, "raman_active": false, "kinetic_energy": "S 70%, Sc 18%", "motion": "bends PSe₂S₂ groups"}, {"frequency_cm-1": 295, "symmetry": "Ag", "relative_intensity": null, "raman_active": true, "kinetic_energy": "S 60%, Sc 36%", "motion": "stretches Sc–S"}, {"frequency_cm-1": 300, "symmetry": "Au", "relative_intensity": 40, "raman_active": false, "kinetic_energy": "S 44%, Sc 40%", "motion": "stretches Sc–S"}, {"frequency_cm-1": 332, "symmetry": "Ag", "relative_intensity": null, "raman_active": true, "kinetic_energy": "S 60%, Se 20%, P 18%", "motion": "stretches P–Se symmetrically"}, {"frequency_cm-1": 338, "symmetry": "Au", "relative_intensity": 33, "raman_active": false, "kinetic_energy": "S 61%, P 18%, Se 15%", "motion": "stretches P–Se symmetrically"}, {"frequency_cm-1": 418, "symmetry": "Au", "relative_intensity": 76, "raman_active": false, "kinetic_energy": "P 82%, Se 16%", "motion": "stretches P–Se antisymmetrically"}, {"frequency_cm-1": 426, "symmetry": "Ag", "relative_intensity": null, "raman_active": true, "kinetic_energy": "P 79%, Se 16%", "motion": "stretches P–Se antisymmetrically"}, {"frequency_cm-1": 521, "symmetry": "Au", "relative_intensity": 96, "raman_active": false, "kinetic_energy": "P 59%, S 38%", "motion": "stretches P–S"}, {"frequency_cm-1": 526, "symmetry": "Ag", "relative_intensity": null, "raman_active": true, "kinetic_energy": "P 61%, S 35%", "motion": "stretches P–S"}, {"frequency_cm-1": 581, "symmetry": "Au", "relative_intensity": 100, "raman_active": false, "kinetic_energy": "P 59%, S 40%", "motion": "stretches P–S antisymmetrically"}, {"frequency_cm-1": 583, "symmetry": "Ag", "relative_intensity": null, "raman_active": true, "kinetic_energy": "P 59%, S 40%", "motion": "stretches P–S antisymmetrically"}]}, "structure": {"cell": {"a": 6.4, "b": 6.719, "c": 6.862, "alpha": 83.04, "beta": 89.08, "gamma": 79.59}, "sites": [["Sc", "2i", 0.2113, 0.187, 0.0672], ["P", "2i", 0.317, 0.7793, 0.81], ["Se", "2i", 0.0702, 0.0563, 0.736], ["Se", "2i", 0.1186, 0.5475, 0.7796], ["S", "2i", 0.4111, 0.7853, 0.0946], ["S", "2i", 0.422, 0.2499, 0.3587]], "relaxed_in": "r²SCAN+rVV10", "starting_structure": "a calculated one from the Open Quantum Materials Database"}, "ground_state": {"method": "r²SCAN+rVV10", "program": "dft", "energy_above_hull_meV_per_atom": 10, "magnetic_order": "none"}, "notes_on_the_results": {"notes": ["The second strongest line, at 521 cm⁻¹, is 96% as strong as the strongest, so a small error could make them change places.", "The Born charges, as means over directions and each element's atoms, are 3.06 for Sc, 2.42 for P, −1.33 for Se and −1.42 for S. A line's dipole needn't follow from the mean Born charges, since their principal values run from 1.78 to 4.19 for Sc, from 1.09 to 3.86 for P, from −2.21 to −0.38 for Se and from −2.70 to −0.47 for S.", "The remaining notes are on the crystal's structure and ground state.", "Another structure of this formula, one from OQMD in space group P-1 too but with its atoms arranged differently, lies 6 meV per atom below the crystal."]}, "run_times": {"this_property": ["r²SCAN+rVV10 finite-difference Γ-point phonons with their ground state (12 atoms, 60 k-points): 2.1 min on 16 vCPUs (AMD EPYC).", "r²SCAN DFPT permittivity and Born charges with their ground state (12 atoms, 60 k-points, further k-points of its own for the field's response): 59 s on 16 vCPUs (AMD EPYC).", "Together these used 50 vCPU-minutes."]}}